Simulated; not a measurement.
{"formula": "HgSe", "space_group": "P3_221", "property": "core-level shift in X-ray photoemission", "of": {"line": "Se 3d", "reference": "2H-NbSe₂, in space group 194"}, "method": {"name": "r²SCAN without spin–orbit coupling, with a core electron taken out of one atom in a supercell of 54 atoms, and the valence electrons relaxed (ΔSCF). Our own script subtracts the reference crystal's result", "program": "VASP 6.6.1, with our DFT code and pydefect 0.10.1 for a charged supercell's images", "known_error": "In our tests on 31 lines of mostly covalent crystals with a gap and no oxygen or halogen, it missed the measured shifts by 0.3 eV on average, usually too high, and by about 0.9 in diamond, AlN and ZnS, while in ionic oxides most shifts were about 1 eV too high."}, "notes": ["The hole leaves the supercell charged. The screening part includes a correction of +0.18 eV for its periodic images, with the electrons' permittivity of 9.3 to 11.8 that our DFT code gives in r²SCAN.", "Counted from the valence band's top, as the known error's measurements of such crystals are too, a shift tells as much of that top as of the atom's charge. Counted from the Fermi level, as most spectra are, the line would lie higher by up to that top's real distance from the conduction band. The top is r²SCAN's, whose error differs between kinds of state, so a small shift between two crystals with unlike tops may be the functional's.", "A positive shift is a higher binding energy than the reference's. The initial-state part is from the level's depth in the ground state, and the screening part is positive where the hole is screened less well than in the reference. Satellites, vibrations and surfaces are left out.", "The level's depth is from the crystal's own cell, and the screening part from two runs of the supercell with the same settings, with the hole and without. There the hole's atom is a species of its own, and the others may have softer PAW files.", "The reference was calculated at its measured structure.", "The remaining notes are on the crystal's structure and ground state.", "Without spin–orbit coupling, a narrow gap in r²SCAN+rVV10 of a compound of Sb, Te, Hg or Tl can be too wide as well as too narrow."], "values": {"binding_energy_from_the_valence_band_top_eV": 53.34, "binding_energy_shift_eV": 0.24, "initial_state_part_eV": 0.0, "screening_part_eV": 0.24, "counted_from": "the valence band's top", "reference_counted_from": "the Fermi level"}, "structure": {"cell": {"a": 4.299, "c": 9.793}, "sites": [["Hg", "3a", 0.3041, 0, "2/3"], ["Se", "3b", 0.4857, 0, "1/6"]], "relaxed_in": "r²SCAN+rVV10", "starting_structure": "a calculated one from the Materials Project"}, "ground_state": {"method": "r²SCAN+rVV10", "program": "our DFT code", "energy_above_hull_meV_per_atom": 0, "magnetic_order": "none"}, "run_times": {"this_property": ["Our DFT code, r²SCAN DFPT permittivity and Born charges with their ground state (6 atoms, 243 k-points, further k-points of its own for the field's response): 16 s on 16 vCPUs (AMD EPYC).", "pydefect, image-charge correction: 2 s on 4 vCPUs (AMD EPYC).", "Its runs, timed or not, include those on its reference."]}}